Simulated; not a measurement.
{"step": "CHCCHC* → 2 CHC*", "covered_by": "O*, 4 in the cell, or 3.9 a nm²", "face": "Ru(0001)", "about": "Part of a network of reactions for the thermal atomic layer deposition of Ru on itself. The slab was cut from the crystal at rev-vdW-DF2's lattice (a = 2.711, c = 4.276 Å), and is 6.4 Å thick, with its lowest 50% of atoms held. In rev-vdW-DF2's tests of this slab with Cl, CO and an adatom, a finer k-mesh than the energies' moved an energy of adsorption by up to 0.01 eV (0.5%), a wider cell (where the site was the same) by 0.01 eV (0.6%), and more held layers by 0.07 eV (3.3%), where the percentages are of those energies' mean size.", "method": "Plane-wave PAW DFT in our DFT code. rev-vdW-DF2 made the structures and vibrations, from starts that learned potentials proposed, and r²SCAN+rVV10, optB88-vdW and RPBE are single points on those structures. optB88-vdW is close kin to rev-vdW-DF2, so their agreement shows little. RPBE has no dispersion, so it binds large fragments too weakly, to the slab and to each other. A star marks what is adsorbed. Energies are electronic, with no zero-point energy unless they say so. PET-MAD ran with D3 dispersion. The slab is Ru64, with its lowest 32 atoms held, in a cell of 1.02 nm² by 22.5 Å, with a dipole correction. Its k-mesh is 2×2 shifted for structures and 3×3 shifted for energies, which are extrapolated from a Gaussian smearing of 0.2 eV. Each energy had a search for lower electronic states. rev-vdW-DF2's also tested for a magnet, and the other methods have spin only where it found one. In a bond or a structure the slab's atoms are marked (s) and the layer's (l), and z is from the slab's highest atom under the layer alone. Atoms count as bonded within 1.22 times the sum of their covalent radii plus 0.1 Å, and hollows of different stacking aren't told apart. Wavenumbers are with the slab held still, so by the reduced mass the stretch of a bond to one of its atoms is too low, by up to about half where that atom is much the lighter. The layer is held still too, so the stretch of a heavy atom's bond to one of its light atoms can be several times too low. The layer's copies are spectators, and whatever the equation names is added to them. Every structure has that same count, which stay whole on the slab but are arranged anew, and its energy is taken against the layer alone, as its own search arranged it, which needn't be the lowest way. What is added can squeeze the spectators into the rest of a small cell, which can cost more than on a wide face at this coverage. Only a metal atom that is added, bare or in a complex, may bond to spectators, and not if one of its ligands is their like. Any other bond to one counts as another species, and so as another step. Whether such a layer would form, or last at a process's temperature, isn't tested here. Each reactant and product is at its lowest found, in a cell of its own with the whole layer.", "the_layer_alone_in_rev-vdW-DF2": {"copies_by_their_bonds": {"O to 3 Ru": 4}}, "search": "The learned potential PET-MAD began 18 scans and 40 guesses with the bonds half made, tried tops in 112 further arrangements of the spectators, and refined the lowest. DFT tried 3 of its lowest paths, and a lower one may exist. Moves between sites, of the spectators too, are taken to be faster than the step.", "known_errors": ["Against 15 barriers of small molecules on Ru, Rh, Ir and NiAl, derived from measurements (three are those of functionals that match molecular beams, one of them RPBE), the mean absolute error was 0.41 eV (46% of the mean size) in rev-vdW-DF2, 0.50 (55%) in r²SCAN+rVV10, 0.35 (39%) in optB88-vdW and 0.16 (18%) in RPBE. On average rev-vdW-DF2 put the 7 from the gas 0.56 eV (77%) too low, the 5 splittings on the surface 0.29 eV (31%) too low and the 3 recombinations 0.28 eV (22%) too high. In rev-vdW-DF2, 29 differences between them of over 0.2 eV (0.87 on average) were 58% off, and 86% had the right sign. So rev-vdW-DF2 missed our pass mark (0.2 eV and 25%, with differences under 50% off and 85% right in sign). RPBE met it. Trends between faces are barely tested. No measured case had a halogen, a precursor or a large ligand, or was on Mo or a silicide.", "That check is of clean faces. Among spectators only two values were checked, water's binding among O on Ru and CO's barrier to burning among O on Rh (with 0.44 of a layer, against the measured 0.5), and the mean absolute error was 0.18 eV (20% of the mean size) in rev-vdW-DF2, 0.33 (37%) in r²SCAN+rVV10, 0.18 (21%) in optB88-vdW and 0.27 (30%) in RPBE. These are too few for a pass.", "A lower arrangement may exist. A fragment that is no step's reactant has seldom had such a start.", "Of 161 random states and tops on covered faces, a search twice as long from another seed found one lower by over 0.1 eV for 29 (18%), by 1.12 eV at most, and only a higher one for 25. It found one for 1 of the 2 that had none.", "In 14 random cases with no spin in the narrower cells, VASP's r²SCAN+rVV10 gave the saddles' heights over their two ends within 0.008 eV of this program's on average (1.0% of their mean size), and 0.04 eV at worst."], "outcome": "The top is a saddle that was converged on DFT's forces, with a negative curvature along its mode. DFT relaxations from its two sides gave the structures before and after it. Those could stop at 0.05 eV/Å, so either may be a shelf and no true minimum.", "top_above_the_reactants_eV": {"covered": {"rev-vdW-DF2": 1.54, "r²SCAN+rVV10": 1.58, "optB88-vdW": 1.6, "RPBE": 1.59, "range": "0.06 eV, 4% of their mean size (0.06 eV without RPBE)"}, "clean": {"rev-vdW-DF2": 1.23, "r²SCAN+rVV10": 1.24, "optB88-vdW": 1.31, "RPBE": 1.3}}, "top_above_the_products_eV": {"covered": {"rev-vdW-DF2": 1.04, "r²SCAN+rVV10": 1.14, "optB88-vdW": 1.03, "RPBE": 1.07, "range": "0.11 eV, 10% of their mean size (0.11 eV without RPBE)"}, "clean": {"rev-vdW-DF2": 1.24, "r²SCAN+rVV10": 1.35, "optB88-vdW": 1.25, "RPBE": 1.27}}, "reaction_energy_eV": {"covered": {"rev-vdW-DF2": 0.51, "r²SCAN+rVV10": 0.45, "optB88-vdW": 0.57, "RPBE": 0.52, "range": "0.12 eV, 23% of their mean size (0.12 eV without RPBE)", "signs": "agree"}, "clean": {"rev-vdW-DF2": -0.01, "r²SCAN+rVV10": -0.11, "optB88-vdW": 0.06, "RPBE": 0.03}}, "rise_of_the_top_from_the_clean_face_eV": {"rev-vdW-DF2": 1.09, "r²SCAN+rVV10": 1.27, "optB88-vdW": 1.1, "RPBE": 1.13, "range": "0.18 eV, 16% of their mean size (0.18 eV without RPBE)", "signs": "agree"}, "rates": {"about": "By transition-state theory, at kT/h over the highest in free energy of the top and the two sides, with no tunnelling, diffusion or count of equivalent paths. Where two fragments meet, a constant is per site, and is to be multiplied by both coverages. The adsorbate's atoms vibrate harmonically on a rigid slab, with imaginary modes and those under 50 cm⁻¹ raised to that, which understates the entropy of what is loosely bound. They leave out the layer's own vibrations and the entropy of its arrangements.", "°C": [200, 300, 400], "forward": {"rev-vdW-DF2_zero_point_change_to_the_top_eV": -0.12, "rev-vdW-DF2_prefactor_over_the_top_at_300_°C_per_s": "2.0e+13", "log10_rate_constant_per_s": {"rev-vdW-DF2": [-2.0, 0.8, 2.7], "r²SCAN+rVV10": [-2.4, 0.4, 2.4], "optB88-vdW": [-2.6, 0.3, 2.3], "RPBE": [-2.5, 0.3, 2.4], "range": [0.6, 0.5, 0.4], "range_without_RPBE": [0.6, 0.5, 0.4]}}, "backward": {"rev-vdW-DF2_zero_point_change_to_the_top_eV": -0.01, "rev-vdW-DF2_prefactor_over_the_top_at_300_°C_per_s": "5.8e+12", "log10_rate_constant_per_s": {"rev-vdW-DF2": [1.8, 3.7, 5.1], "r²SCAN+rVV10": [0.7, 2.9, 4.3], "optB88-vdW": [1.9, 3.8, 5.1], "RPBE": [1.5, 3.5, 4.9], "range": [1.2, 0.9, 0.8], "range_without_RPBE": [1.2, 0.9, 0.8]}}}, "in_rev-vdW-DF2": {"apart": {"CHCCHC*": "C to 3 Ru; C to 1 Ru; C to 2 Ru (×2)", "CHC*": "C to 3 Ru (×2)"}, "along_the_path": {"before": {"eV_against_the_top_on_the_structures_mesh": -0.93, "parting_C2–C4_Å": 1.45, "bonded": "C to 3 Ru; C to 1 Ru; C to 2 Ru (×2)"}, "top": {"eV_against_the_top_on_the_structures_mesh": 0.0, "parting_C2–C4_Å": 1.98, "bonded": "C to 3 Ru (×3); C to 2 Ru"}, "after": {"eV_against_the_top_on_the_structures_mesh": -0.64, "parting_C2–C4_Å": 3.28, "bonded": "C to 3 Ru (×3); C to 1 Ru"}}, "at_the_top": {"bonds_to_the_slab_Å": {"C1–Ru(s)": [1.96, 2.05, 2.12], "C2–Ru(s)": [2.22, 2.42], "C4–Ru(s)": [2.06, 2.07, 2.08], "C5–Ru(s)": [2.22, 2.24, 2.27]}, "own_bonds_Å": {"C1–C2": 1.36, "C2–H3": 1.09, "C4–C5": 1.39, "C5–H6": 1.1}, "bader_charge_e": -1.18, "bader_charges_e": {"C1": -0.42, "C2": -0.18, "H3": 0.14, "C4": -0.49, "C5": -0.33, "H6": 0.1}, "work_function_eV": {"the_layer_alone": 5.46, "with_it": 5.04}, "wavenumbers_cm-1": "365i 243 252 272 323 364 430 445 475 503 695 722 890 953 1246 1374 3027 3114", "to_the_nearest_spectators_Å": ["C1–O(l) 2.83", "C2–O(l) 4.17", "C5–O(l) 4.25"], "structure_Å": "C1 0.00 0.00 1.30; C2 -0.20 -1.24 1.82; H3 -0.38 -1.63 2.82; C4 1.23 -2.49 1.26; C5 1.28 -3.85 1.56; H6 1.26 -4.32 2.55; Ru(s) -1.42 -0.88 0.00; Ru(s) 1.38 -0.84 0.04; Ru(s) -0.03 1.54 0.09; Ru(s) -0.18 -3.27 -0.04; Ru(s) 2.72 -3.21 -0.01; Ru(s) 1.27 -5.46 -0.04; O(l) -1.52 2.39 1.20; O(l) -4.12 -2.51 1.17; O(l) -1.50 -7.04 1.19"}}, "run_times": ["a search for a fragment's layers with the learned potential PET-MAD (82 atoms): 707 s on 16 vCPUs (AMD EPYC).", "anneals by molecular dynamics, and relaxations with a learned potential, and not DFT (68 atoms): 100 s on one shared H100.", "relaxations with a learned potential, and not DFT (68 atoms): 1 s on one shared H100.", "rev-vdW-DF2 relaxation of a slab in our DFT code, 5 runs (68 atoms): 27 to 162 s each on 16 vCPUs (AMD EPYC, Intel Xeon).", "rev-vdW-DF2 single point on a slab in our DFT code, with a search for lower electronic states, 3 runs (68 to 74 atoms): 15 to 281 s each on 16 vCPUs (AMD EPYC).", "a search for a fragment's poses with the learned potential PET-MAD (70 atoms): 201 s on 16 vCPUs (AMD EPYC).", "a search for a step's saddles with the learned potential PET-MAD, 2 runs (70 to 74 atoms): 583 to 937 s each on 16 vCPUs (AMD EPYC).", "a search for a fragment's poses among spectators with the learned potential PET-MAD (74 atoms): 145 s on 16 vCPUs (AMD EPYC).", "rev-vdW-DF2 search for a saddle and its ends in our DFT code, with the learned potential PET-MAD choosing the steps (74 atoms): 949 s on 16 vCPUs (AMD EPYC).", "r²SCAN+rVV10 single point on a slab in our DFT code, with a search for lower electronic states, 2 runs (68 to 74 atoms): 116 to 152 s each on 16 vCPUs (AMD EPYC).", "optB88-vdW single point on a slab in our DFT code, with a search for lower electronic states, 2 runs (68 to 74 atoms): 42 to 73 s each on 16 vCPUs (AMD EPYC).", "RPBE single point on a slab in our DFT code, with a search for lower electronic states, 2 runs (68 to 74 atoms): 25 to 45 s each on 16 vCPUs (AMD EPYC).", "rev-vdW-DF2 force constants of an adsorbate by finite differences in our DFT code (74 atoms): 686 s on 16 vCPUs (AMD EPYC)."]}